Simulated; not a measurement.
{"formula": "Ba2GaBiAs", "space_group": "P2_1/m", "property": "relaxed structure and formation energy", "method": {"name": "r²SCAN+rVV10", "program": "dft"}, "notes": ["A learned potential took the relaxation's first steps, and DFT finished it. No distortion of lower symmetry was looked for, except any that an order of spins or orbitals brings, so the crystal may be unstable against one.", "The values with spin–orbit coupling rest on a further run, with no atom moved. All the others leave it out.", "The hull is built from a list of measured and predicted phases of these elements, in the same method. Most of those were relaxed by a learned potential and then loosely by DFT, which in a few left the potential's cell as it was.", "Without spin–orbit coupling, which lowers free atoms of Tl, Pb, Bi and Po, the cohesive energy is too high.", "The states at the Fermi level are averaged over about 0.1 eV.", "A label such as Ba1 counts that element's sites, in the structure's order.", "Our list of phases has no other structure of this formula, so none was compared."], "structure": {"cell": {"a": 7.697, "b": 4.712, "c": 10.27, "beta": 106.98}, "sites": [["Ba", "2e", 0.2127, 0.25, 0.399], ["Ba", "2e", 0.2499, 0.25, 0.9799], ["Ga", "2e", 0.5182, 0.25, 0.7192], ["Bi", "2e", 0.6849, 0.25, 0.2963], ["As", "2e", 0.8345, 0.25, 0.831]], "relaxed_in": "r²SCAN+rVV10", "before_relaxation": {"source": "a calculated one from the Alexandria database", "space_group": "P2_1/m", "cell": {"a": 7.853, "b": 4.806, "c": 10.384, "beta": 107.34}, "sites": [["Ba", "2e", 0.2142, 0.25, 0.3968], ["Ba", "2e", 0.247, 0.25, 0.9805], ["Ga", "2e", 0.5149, 0.25, 0.7255], ["Bi", "2e", 0.6839, 0.25, 0.297], ["As", "2e", 0.8333, 0.25, 0.8296]]}}, "values": {"formation_energy_eV_per_atom": -0.983, "energy_above_hull_meV_per_atom": 68, "cohesive_energy_eV_per_atom": 3.6, "band_gap_eV": 0.0, "states_at_fermi_level_per_eV_per_atom": 0.43, "unenhanced_sommerfeld_coefficient_mJ_per_K2_per_mol_of_atoms": 1.03, "density_g_per_cm3": 5.86, "volume_Å3_per_atom": 35.62, "magnetic_order": "none", "formation_energy_with_spin_orbit_eV_per_atom": -0.976, "band_gap_with_spin_orbit_eV": 0.0, "states_at_fermi_level_with_spin_orbit_per_eV_per_atom": 0.46, "dimensions_of_bonding": 3, "is_polar": false, "nearest_neighbours_Å": {"Ga–As": 2.37, "Ga–Bi": 2.81, "Ba–As": 3.12}, "neighbours": {"Ba1": "2 As at 3.28 Å, 3 Ga (1 at 3.44 and 2 at 3.58 Å) and 3 Bi (2 at 3.81 and 1 at 3.89 Å) [1 more Bi at 4.07 Å]", "Ba2": "3 As (1 at 3.12 and 2 at 3.24 Å), 3 Ga (1 at 3.83 and 2 at 3.88 Å) and 3 Bi (2 at 3.83 and 1 at 3.93 Å)", "Ga": "1 As at 2.37 Å and 2 Bi at 2.81 Å", "Bi": "2 Ga at 2.81 Å (114° apart) and 6 Ba at 3.81 to 3.93 Å [1 more Ba at 4.07 Å]", "As": "1 Ga at 2.37 Å and 5 Ba (1 at 3.12, 2 at 3.24 and 2 at 3.28 Å) [AsGaBa₅ octahedron, angles 77 to 104°]"}, "lowest_mixture_of_other_formulas": [{"formula": "Ba3GaBi3", "space_group": "Cmce", "share_of_atoms": 0.467, "formation_energy_eV_per_atom": -0.986, "structure_is_by_analogy": true}, {"formula": "Ba3GaAs3", "space_group": "Pnma", "share_of_atoms": 0.311, "formation_energy_eV_per_atom": -1.243, "structure_is_from": "the Materials Project"}, {"formula": "Ba7Ga4As9", "space_group": "Pmmn", "share_of_atoms": 0.148, "formation_energy_eV_per_atom": -1.121, "structure_is_from": "the Materials Project"}, {"formula": "BaGa4", "space_group": "I4/mmm", "share_of_atoms": 0.074, "formation_energy_eV_per_atom": -0.527, "structure_is_from": "the Materials Project"}], "energy_above_that_mixture_meV_per_atom": 68}, "notes_on_the_results": {"notes": ["Through its 2 As, Ba1 shares an edge with 1 Ba, and corners with 6 Ba (Ba–As–Ba 92 to 163°). Through its 3 As, Ba2 shares edges with 3 Ba, and corners with 6 Ba (Ba–As–Ba 93 to 163°). That count leaves out Ga and Bi.", "The formation energy is relative to bcc Ba, α-Ga, rhombohedral Bi and grey As.", "No moments survive from a start with parallel spins. The first, coarse run had moments, which died in the relaxation."], "on_the_method": {"known_error": "On compounds with a large volume per atom in our tests, it missed measured formation enthalpies by 0.06 eV per atom and volumes by 1.7% on average. Its competing phases and elements may have used any of our builds. Put on one zero, their energies agreed within 0.13 meV per atom in nine of ten, but about one magnetic run in fifty ended in another state."}}, "run_times": {"relaxation_and_ground_state": ["The learned potential PET-MAD, first guess at the structure, which DFT may not use (10 atoms): 15 s on 4 vCPUs (AMD EPYC).", "r²SCAN+rVV10 single point, 2 runs (10 atoms): 17 s (96 k-points, light settings) and 22 s (32 k-points, spin-polarised) on 4 vCPUs (AMD EPYC).", "r²SCAN+rVV10 single point (10 atoms, 96 k-points, spin-polarised, light settings): 11 s on 16 vCPUs (AMD EPYC).", "r²SCAN+rVV10 relaxation, 2 runs (10 atoms): 37 s (270 k-points, 6 steps) and 52 s (96 k-points, spin-polarised, 10 steps) on 16 vCPUs (AMD EPYC).", "r²SCAN+rVV10 single point with band energies (10 atoms, 120 k-points, bands at 200 k-points): 22 s on 16 vCPUs (AMD EPYC).", "r²SCAN+rVV10 single point with density of states (10 atoms, 48 k-points, 384-point k-mesh for the density of states): 18 s on 16 vCPUs (AMD EPYC).", "r²SCAN+rVV10+SOC single point with density of states (10 atoms, 48 k-points, 384-point k-mesh for the density of states): 43 s on 16 vCPUs (AMD EPYC).", "Together these used 52 vCPU-minutes."]}}